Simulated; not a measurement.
{"formula": "ZnSnSb2", "space_group": "P-4m2", "property": "optical response and colour of a metal", "method": {"name": "r²SCAN+rVV10", "program": "dft", "known_error": "In our tests on 21 metals, its reflectance near 633 nm missed the measured one by 4 percentage points in the median, but by 19 to 28 in copper, TiN and AuAl₂, and in an earlier test by 38 in VN."}, "notes": ["The spectrum is that of independent particles, without local fields or spin–orbit coupling. The free electrons' damping isn't calculated, but taken as 0.1 eV. The transitions between bands are smeared by 0.1 eV, and their lifetimes, which would smooth peaks and dips, are left out.", "A reflectance is a flat surface's at normal incidence, and the colour is that of its mirror reflection in daylight. They and ε are means over polarisations. The film is free-standing and has that mean ε, and the sunlight is AM1.5G. The sphere is far smaller than the wavelength, and a value for a range is a mean over photon energy. The dip is the lowest clear local minimum from 390 to 750 nm, and its place is only rough."], "caution": "Some of these results are doubtful; see the notes after them.", "structure": {"cell": {"a": 4.46, "c": 6.243}, "sites": [["Zn", "1a", 0, 0, 0], ["Sn", "1c", 0.5, 0.5, 0.5], ["Sb", "2g", 0, 0.5, 0.2222]], "relaxed_in": "r²SCAN+rVV10", "starting_structure": "a calculated one from the Materials Project"}, "values": {"unscreened_plasma_energy_of_free_electrons_eV": null, "polarisation_of_plasmon_and_onset": "none, as they are those of the mean ε", "lowest_plasmon_eV": null, "interband_onset_eV": null, "reflectance_percent": {"450 nm": 46, "550 nm": 40, "633 nm": 39, "650 nm": 39}, "permittivity_at_633_nm": {"ε1": 13, "ε2": 10}, "dip_in_reflectance": {"wavelength_nm": 610, "reflectance_percent": 39}, "interband_ε2": {"0.5 eV": 2.7, "0.75 eV": 3.3, "1 eV": 4.7, "1.25 eV": 7.5, "1.5 eV": 13, "2 eV": 10, "3 eV": 19, "5 eV": 9.9}, "colour_CIELAB": {"L*": 69, "a*": 2, "b*": -6, "C*": 6}, "sunlight_absorbed_by_an_opaque_piece_percent": 58, "daylight_through_a_10_nm_film_percent": 34, "width_of_hyperbolic_range_eV": 0.0, "absorption_of_a_small_sphere_in_water_um2_per_um3": {"400 to 700 nm": 6.9, "700 to 1350 nm": 2.6}, "mean_interband_ε2_from_800_to_2500_nm": 6.2}, "ground_state": {"method": "r²SCAN+rVV10", "program": "dft", "energy_above_hull_meV_per_atom": 0, "magnetic_order": "none"}, "notes_on_the_results": {"notes": ["In this method it is a semimetal, whose few free carriers depend on how the Fermi level is smeared. Their plasma energy comes out about 0.6 eV (0.6 across c and 0.5 along c), which is too rough to count as a value, and the plasmon gets none either.", "Up to 8 eV, the mean ε₂ of the transitions between bands has local peaks of 13 at 1.6 eV and 24 at 3.4 eV. It is already over 1 at 0.3 eV, the lowest energy that is looked at, so no onset is given.", "The absorption of a small sphere of it in water has no strong, clear peak between 0.5 and 5 eV, but rises to 52 μm² per μm³ by 5 eV. The sphere's plasmon needs ε₁ near −3.5 and a small ε₂.", "From 3.54 eV to 3.64 eV, ε₁ is negative for one polarisation and positive for another. But to count as hyperbolic it has to be larger in size than ε₂ in both, and no such range is 0.05 eV wide. Within that stretch it comes nearest at 3.57 eV, where ε is −1.4 + 23i across c and 1.6 + 22i along c.", "The remaining notes are on the crystal's structure and ground state.", "The ground state's bands, in r²SCAN+rVV10, touch or overlap only slightly, and that functional can close a real gap."]}, "run_times": {"this_property": ["r²SCAN+rVV10 single point with independent-particle optics (4 atoms, 490 k-points, 34 empty bands): 7.2 min on 4 vCPUs (AMD EPYC)."]}}